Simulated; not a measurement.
{"formula": "KTlO2", "space_group": "R-3m", "property": "electric field gradients and quadrupole couplings", "method": {"name": "r²SCAN", "program": "dft", "known_error": "In our tests on 74 crystals, 83 quadrupole couplings of various elements lay typically 10% from the measured ones, and within 25% four times in five, though small ones can be far off."}, "notes": ["The gradients are for atoms at rest. Vzz is the tensor's principal value of largest size. A coupling is the size of eQVzz/h, for the isotope's tabulated quadrupole moment Q (Stone, IAEA, INDC(NDS)-0833, 2021).", "Spin–orbit coupling is left out, which can move the gradients at and beside Tl. In our tests it moved some heavy elements' by next to nothing, and Bi's in Bi₂Se₃ by over half.", "We haven't compared a gradient at Tl with measurement, so the known error doesn't cover it.", "The remaining notes are on the crystal's structure and ground state.", "The gap in r²SCAN is typically 20 to 30% too narrow, by our tests."], "structure": {"cell": {"a": 3.449, "c": 18.302}, "sites": [["K", "3a", 0, 0, 0], ["Tl", "3b", 0, 0, 0.5], ["O", "6c", 0, 0, 0.232]], "relaxed_in": "r²SCAN", "starting_structure": "a calculated one from the Materials Project"}, "values": {"sites": {"K": {"Vzz_1e21_V_per_m2": -3.53, "asymmetry": 0.0, "Vzz_axis": "along c", "isotope": "39K", "quadrupole_coupling_size_MHz": 5.15, "highest_NQR_line_MHz": 2.57}, "Tl": {"Vzz_1e21_V_per_m2": 11.1, "asymmetry": 0.0}, "O": {"Vzz_1e21_V_per_m2": -3.46, "asymmetry": 0.0, "isotope": "17O", "quadrupole_coupling_size_MHz": 2.14, "highest_NQR_line_MHz": 0.642}}}, "ground_state": {"method": "r²SCAN", "program": "dft", "energy_above_hull_meV_per_atom": 0, "magnetic_order": "none"}, "run_times": {"this_property": ["r²SCAN single point with electric field gradients (4 atoms, 722 k-points): 6 s on 4 vCPUs (AMD EPYC)."]}}